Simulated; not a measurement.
{"material": "an amorphous solid of 50.0% Na₂O, 50.0% B₂O₃ by moles", "nominal_atomic_percent": {"B": 25.0, "Na": 25.0, "O": 50.0}, "how_its_cells_were_made": "The learned potential PET-MAD-S 1.6 cooled 6 melts of about 100 atoms (starting temperature 1600 to 2100 K) at 44 to 58 K/ps, with its pressure corrected to DFT's, to 45% of their starting temperature, and then to 300 K in a few ps. VASP, in r²SCAN+rVV10 without spin, then relaxed each glass's atoms and volume at 0 K. Springs kept the hot anions from pairing. So fast a quench leaves more disorder than a real glass has, and the composition may really crystallise or unmix.", "caution": "Some of these results are doubtful; see the notes after them.", "cell": "Number 1 of 6. One cell's values scatter about the glass's.", "atoms_in_the_cell": {"B": 25, "Na": 25, "O": 50}, "structure": {"method": "A learned potential's quench, last relaxed in r²SCAN+rVV10 by our DFT code.", "cubic_cell_side_angstrom": 10.689, "positions_angstrom": {"B": [[8.19, 7.43, 10.23], [0.7, 4.55, 5.82], [6.14, 1.33, 7.42], [1.71, 8.85, 8.13], [8.22, 1.97, 6.7], [0.28, 0.05, 2.41], [9.83, 9.15, 7.7], [2.21, 9.97, 5.9], [6.74, 8.51, 9.66], [9.26, 4.2, 6.92], [4.82, 6.82, 0.85], [1.93, 1.5, 6.9], [2.14, 1.6, 0.26], [4.09, 0.62, 6.29], [8.69, 7.94, 3.51], [7.4, 2.37, 4.38], [3.46, 6.05, 3.92], [2.48, 8.35, 4.12], [6.18, 1.35, 2.4], [7.66, 2.74, 1.19], [2.18, 7.31, 9.91], [5.31, 6.99, 5.34], [5.36, 2.89, 8.25], [1.65, 4.48, 3.51], [1.1, 3.08, 10.28]], "Na": [[5.48, 8.89, 3.05], [2.5, 4.17, 8.22], [10.67, 7.44, 5.67], [9.09, 4.63, 3.64], [8.73, 4.55, 9.86], [4.75, 3.19, 0.13], [6.2, 4.71, 2.52], [0.07, 1.91, 5.09], [8.22, 10.31, 1.64], [10.19, 2.76, 1.57], [10.57, 8.86, 10.37], [7.73, 0.31, 9.49], [3.34, 0.41, 3.06], [5.39, 4.33, 5.66], [7.59, 7.02, 6.99], [10.31, 1.46, 8.63], [7.49, 9.97, 5.48], [2.43, 5.12, 0.85], [2.48, 9.08, 1.08], [4.78, 10.56, 10.53], [4.96, 8.92, 7.11], [5.0, 6.07, 8.84], [2.78, 6.81, 6.8], [0.13, 6.06, 8.67], [10.55, 6.39, 1.59]], "O": [[8.01, 8.97, 3.35], [7.55, 0.97, 7.36], [6.28, 2.54, 1.64], [2.5, 2.98, 10.64], [9.29, 6.78, 10.45], [6.02, 8.08, 5.15], [3.34, 1.57, 6.93], [6.94, 1.32, 3.59], [8.85, 2.92, 7.43], [1.13, 5.44, 6.69], [4.83, 5.55, 0.83], [5.4, 0.4, 6.59], [0.76, 1.71, 10.57], [7.77, 8.73, 10.65], [2.73, 6.4, 9.08], [4.75, 3.93, 8.75], [0.46, 8.39, 7.78], [3.16, 8.85, 3.12], [2.84, 0.65, 0.76], [0.52, 1.13, 3.01], [9.68, 10.05, 8.67], [7.09, 3.64, 4.31], [9.39, 6.89, 3.65], [2.14, 8.71, 9.44], [10.66, 9.7, 1.77], [4.85, 8.07, 0.84], [8.35, 1.86, 5.33], [5.02, 6.44, 6.55], [2.98, 4.96, 3.23], [5.95, 9.34, 9.07], [2.55, 6.95, 4.44], [1.35, 0.4, 6.25], [1.61, 7.13, 0.41], [5.5, 0.28, 2.03], [4.81, 6.19, 4.16], [1.62, 9.03, 4.98], [5.62, 1.6, 8.81], [5.94, 2.73, 6.97], [8.29, 1.67, 0.65], [9.03, 8.72, 6.71], [2.61, 9.27, 7.2], [1.51, 3.99, 4.8], [8.18, 3.98, 1.38], [8.92, 5.28, 7.56], [0.71, 4.49, 2.58], [7.06, 7.13, 9.38], [0.37, 4.09, 9.97], [3.51, 10.47, 5.38], [1.19, 2.46, 7.42], [10.05, 4.11, 5.75]]}}, "density": {"method": "The volume that VASP's r²SCAN+rVV10 gave after the learned potential's quench.", "known_error": "It was 4% from the measured density (root mean square) in 45 oxide glasses and dense films.", "g_per_cm3": 2.24}, "thermal_conductivity": {"method": "Calculated by the harmonic theory of Allen and Feldman, in r²SCAN+rVV10 without spin, by our plane-wave PAW DFT code. That relaxed the cell's atoms again at its volume, to 0.003 eV/Å, and found its force constants by perturbation theory, at 500 eV and Γ. They were interpolated to 4×4×4 wavevectors, with the long-ranged forces of the Born charges. A mode's diffusivity sums its couplings to the others by the heat flux, and we gave that sum's delta function a Gaussian's standard deviation of 1 meV, which is four spacings of the lower half of the modes. The modes have Bose–Einstein statistics, and the structure is frozen at every temperature. Anharmonicity, the long free paths of sound waves, any electrons' heat and a film's interfaces are left out.", "known_error": "It usually reads low, and it failed its check on films. For about 55 bulk oxide glasses at room temperature, it gave a median 0.8 of the measured value, and 0.65 to 1.1 for eight in ten. About a quarter of those were measured as diffusivities, which we multiplied by our own heat capacities. For 19 oxide and nitride films the median was 0.8 too, but that range was 0.5 to 1.6, and it predicted the changes between one laboratory's films no better than assuming none. In–Zn and In–Ga–Zn oxides read 0.45 to 0.75, and no oxide of Hf or Zr could be checked. Other temperatures are nearly unchecked, and the cold values can be much lower still, as Si₃N₄'s was at 100 K.", "cautions": ["Some of these results are doubtful; see the notes after them."], "at_300_k_w_per_m_k": 0.623, "along_x_y_and_z_at_300_k_w_per_m_k": [0.625, 0.637, 0.607], "by_temperature_w_per_m_k": {"100 K": 0.427, "150 K": 0.52, "200 K": 0.57, "250 K": 0.601, "300 K": 0.623, "400 K": 0.655, "500 K": 0.676, "600 K": 0.692}, "notes_on_the_results": {"cautions": ["In this cell, some interpolated modes away from Γ are imaginary, and are left out."]}}, "dielectric_response": {"method": "Perturbation theory in r²SCAN+rVV10 by our DFT code, on a shifted 2×2×2 mesh, with the ions' part from the harmonic modes at Γ. One soft mode can dominate that part in a cell.", "known_error": "These weren't themselves checked against measurements. In 356 oxide cells both constants were a median 2% above those of a method in VASP, whose static constant erred by about 25% against measured oxides. That one was 1.6 to 1.8 times too high for five of nine films with much La or Zr, and only 0.4 to 0.6 of the four highest measured constants, those of Nb₂O₅, SrTa₂O₆, LaLuO₃ and a bismuth borate.", "electronic_dielectric_constant": 2.22, "static_dielectric_constant": 7.45, "mean_born_charges_e": {"B": 1.84, "Na": 1.06, "O": -1.45}}, "notes_on_the_results": {"caution": ["In this cell, as last relaxed in r²SCAN+rVV10 by our DFT code, boron has only two neighbours within 2 Å at 3 of 25 sites. The learned potential's fast quench often leaves such atoms, which a real glass needn't have. In r²SCAN+rVV10, cells with them typically have a harmonic mode at 1,800 to 2,100 cm⁻¹, which cells without them lack."]}, "run_times": ["r²SCAN+rVV10 relaxation, perturbation theory with a field and Allen–Feldman sums in our DFT code (100 atoms): 296 s on 16 vCPUs (AMD EPYC)."]}